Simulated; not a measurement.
{"formula": "Ti4Co7Sn6", "space_group": "R-3m", "property": "relaxed structure and formation energy", "method": {"name": "r²SCAN", "program": "dft", "known_error": "On magnetic metals in our tests, it missed measured formation enthalpies by 0.08 eV per atom and volumes by 2% on average. Its competing phases and elements may have used any of our builds. Put on one zero, their energies agreed within 0.13 meV per atom in nine of ten, but about one magnetic run in fifty ended in another state."}, "notes": ["A learned potential took the relaxation's first steps, and DFT finished it. No distortion of lower symmetry was looked for, except any that an order of spins or orbitals brings, so the crystal may be unstable against one.", "The values with spin–orbit coupling rest on a further run, with no atom moved and the spins started along c. All the others leave it out.", "The hull is built from a list of measured and predicted phases of these elements, in the same method. Most of those were relaxed by a learned potential and then loosely by DFT, which in a few left the potential's cell as it was.", "In our tests the cohesive energies of 22 transition metals missed by 0.4 eV per atom on average, and a compound carries its elements' errors in proportion.", "A label such as Ti1 counts that element's sites, in the structure's order.", "The formation energy is relative to ω-Ti (lower in r²SCAN than its usual form), ferromagnetic fcc Co (lower in r²SCAN than its usual form) and grey Sn.", "Our list of phases has no other structure of this formula, so none was compared.", "r²SCAN puts the magnetic metals Cr, Fe and Co too low in energy beside many of their compounds, so one that has been made can seem unstable, most of all where that element is among its competing phases. In our tests, the formation energies of CoSb, Co₂P, Zr₂Co, HfCo₂, FeGe, FeSi and Cr₃Si lay about 0.1 to 0.2 eV per atom above measured ones, but those of Pt's alloys with Cr or Fe (CrPt₃, FePt, FePt₃ and Fe₃Pt) lay about as far below. r²SCAN puts grey tin, the reference for Sn, about 0.1 eV per atom too far below white tin, the metal (against the real difference in Mehl et al., arXiv:2010.07168). So a metal's formation energy can be about 0.1 eV too high for each Sn atom, as our fit to measured intermetallics also finds, with a wide scatter. That changes its energy above the hull only where elemental Sn is a competing phase.", "r²SCAN can give a metal moments that are too large, or that the real one lacks, and can choose the wrong order."], "caution": "Some of these results are doubtful; see the notes after them.", "structure": {"cell": {"a": 11.423, "c": 14.432}, "sites": [["Ti", "6c", 0, 0, 0.2178], ["Ti", "18h", 0.1636, 0.8364, 0.5651], ["Co", "3a", 0, 0, 0], ["Co", "3b", 0, 0, 0.5], ["Co", "36i", 0.011, 0.2498, 0.2377], ["Sn", "18h", 0.0964, 0.9036, 0.3863], ["Sn", "18h", 0.1095, 0.8905, 0.9116]], "relaxed_in": "r²SCAN", "before_relaxation": {"source": "a guess, made by putting other elements into a known structure and scaling its cell", "space_group": "Im-3m", "cell": {"a": 8.108}, "sites": [["Ti", "8c", 0.25, 0.25, 0.25], ["Co", "2a", 0, 0, 0], ["Co", "12d", 0.25, 0, 0.5], ["Sn", "12e", 0.3126, 0, 0]]}}, "values": {"formation_energy_eV_per_atom": -0.072, "energy_above_hull_meV_per_atom": 258, "cohesive_energy_eV_per_atom": 4.27, "band_gap_eV": 0.0, "states_at_fermi_level_per_eV_per_atom": 0.44, "unenhanced_sommerfeld_coefficient_mJ_per_K2_per_mol_of_atoms": 1.04, "density_g_per_cm3": 8.04, "volume_Å3_per_atom": 15.99, "magnetic_order": "antiferromagnetic", "kind_of_order_is_decided_in_this_method": true, "net_moment_μB_per_formula_unit": 0.0, "formation_energy_with_spin_orbit_eV_per_atom": -0.072, "band_gap_with_spin_orbit_eV": 0.0, "states_at_fermi_level_with_spin_orbit_per_eV_per_atom": 0.44, "dimensions_of_bonding": 3, "is_polar": false, "nearest_neighbours_Å": {"Co–Sn": 2.51, "Ti–Co": 2.52}, "neighbours": {"Ti1": "7 Co (6 at 2.81 and 1 at 3.14 Å) and 6 Sn (3 at 2.86 and 3 at 3.09 Å)", "Ti2": "4 Co (2 at 2.52 and 2 at 2.92 Å, the nearest two 62° apart) and 6 Sn (3 at 2.90, 2 at 2.96 and 1 at 2.99 Å)", "Co1": "6 Sn at 2.51 Å and 2 Ti at 3.14 Å", "Co2": "6 Sn at 2.52 Å [octahedron, angles 82 to 98°]", "Co3": "3 Ti (1 at 2.52, 1 at 2.81 and 1 at 2.92 Å), 4 Sn at 2.55 to 2.64 Å and 4 Co at 2.60 to 3.22 Å", "Sn1 and Sn2": "5 Co at 2.51 to 2.64 Å and 4 Ti at 2.86 to 3.09 Å"}, "shortest_distances_of_other_pairs_Å": {"Sn–Sn": 3.17, "Ti–Ti": 3.74}, "lowest_mixture_of_other_formulas": [{"formula": "Co2TiSn", "space_group": "Fm-3m", "share_of_atoms": 0.824, "formation_energy_eV_per_atom": -0.373, "structure_is_from": "the Materials Project"}, {"formula": "Sn", "share_of_atoms": 0.103}, {"formula": "Ti2Sn3", "space_group": "Cmce", "share_of_atoms": 0.073, "formation_energy_eV_per_atom": -0.303, "structure_is_from": "the Materials Project"}], "energy_above_that_mixture_meV_per_atom": 258}, "notes_on_the_results": {"notes": ["The states at the Fermi level are averaged over about 0.1 eV. Its bands overlap so little that this average may be what gives it most of them, so they and the Sommerfeld coefficient are only rough.", "The crystal's relaxation began in space group Im-3m with 17 atoms in the primitive cell, and didn't keep that symmetry.", "Against the structure on which the magnetic orders were first compared, the lowest one's relaxation strains the crystal by up to 2.4% and shifts atoms by up to 0.45 Å.", "Any gap is under 0.05 eV, as the valence and conduction bands touch or nearly do.", "With spin–orbit coupling any gap is at most 0.01 eV."]}, "run_times": {"relaxation_and_ground_state": ["The learned potential PET-OMat, first guess at the structure, which DFT may not use (17 atoms): 8 s on 4 vCPUs (AMD EPYC).", "r²SCAN single point (17 atoms, 32 k-points, spin-polarised): 61 s on 4 vCPUs (Intel Xeon).", "r²SCAN relaxation, 7 runs: from 8 s (17 atoms, 6×6×6 k-mesh, 5 steps) to 9.9 min (68 atoms, 50 k-points, spin-polarised, 8 steps) on 16 vCPUs, summing to 24 min.", "r²SCAN single point, 5 runs (17 atoms, light settings): from 10 s (5×5×5 k-mesh) to 50 s (5×5×5 k-mesh, spin-polarised) on 4 vCPUs (Intel Xeon), summing to 2.2 min.", "r²SCAN single point, 12 runs (spin-polarised): from 11 s (17 atoms, 8×8×8 k-mesh) to 2.5 min (68 atoms, 128 k-points) on 16 vCPUs, summing to 8.2 min.", "r²SCAN single point with band energies (68 atoms, 128 k-points, bands at 33 k-points, spin-polarised): 2.2 min on 16 vCPUs (AMD EPYC).", "r²SCAN single point with density of states (68 atoms, 16 k-points, 128-point k-mesh for the density of states, spin-polarised): 2.2 min on 16 vCPUs (AMD EPYC).", "r²SCAN+SOC single point with density of states (68 atoms, 16 k-points, 128-point k-mesh for the density of states): 3.3 h on 16 vCPUs (Intel Xeon).", "r²SCAN+SOC single point with band energies (68 atoms, 16 k-points, bands at 7 k-points): 2.8 min on 16 vCPUs (AMD EPYC).", "Together these used 64 vCPU-hours."]}}